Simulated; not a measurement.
{"formula": "RbTlSrCl6", "space_group": "P-31c", "property": "Bader charges", "method": {"name": "r²SCAN+rVV10, with Bader's analysis of the density", "program": "our DFT code", "known_error": "In our tests on over 100 crystals, our DFT code's and VASP's mean charges of an element differed by 0.01 e in the median, and by about 0.3 e at most, in perchlorates, where our DFT code's match a calculation with all the electrons."}, "notes": ["A Bader charge is not an oxidation state: in a salt it's usually smaller, and in an alloy it also counts how the atoms share the space.", "Our own script averages the atoms' charges, and gives any maximum of the density on a bond between two like atoms of a non-metal or metalloid to those atoms.", "The values leave out spin–orbit coupling.", "The remaining notes are on the crystal's structure and ground state.", "The gap of a halide in r²SCAN+rVV10 is typically 25 to 35% too narrow, by our tests."], "values": {"mean_charges_e": {"Rb": 0.88, "Tl": 1.41, "Sr": 1.64, "Cl": -0.66}, "mean_basin_volumes_Å3": {"Rb": 29.0, "Tl": 17.7, "Sr": 19.2, "Cl": 36.7}}, "structure": {"cell": {"a": 7.239, "c": 13.217}, "sites": [["Rb", "2b", 0, 0, 0], ["Tl", "2c", "1/3", "2/3", 0.25], ["Sr", "2d", "2/3", "1/3", 0.25], ["Cl", "12i", 0.0296, 0.387, 0.1347]], "relaxed_in": "r²SCAN+rVV10", "starting_structure": "a calculated one from the Alexandria database"}, "ground_state": {"method": "r²SCAN+rVV10", "program": "our DFT code", "energy_above_hull_meV_per_atom": 55, "magnetic_order": "none"}, "notes_on_the_results": {"notes": ["The basins leave out 5% of the cell, where the density is under 0.001 electrons per bohr³."]}, "run_times": {"this_property": ["Our DFT code, r²SCAN+rVV10 single point with Bader charges (18 atoms, 75 k-points): 19 s on 16 vCPUs (Intel Xeon)."]}}